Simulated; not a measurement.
{"formula": "V2FeRuSb2", "space_group": "Pm", "property": "magnetic ground state among collinear orders", "method": {"name": "r²SCAN", "program": "dft", "known_error": "On metals of V to Ni other than oxides and halides in our tests, it told rightly whether a magnet has a net moment or is an antiferromagnet in 82 of 96, made strong magnets' net moments 14% too large on average, and gave moments to 13 of 22 that have no magnetic order. Its competing phases and elements may have used any of our builds. Put on one zero, their energies agreed within 0.13 meV per atom in nine of ten, but about one magnetic run in fifty ended in another state."}, "notes": ["The moments are spins alone, and a site's is that within a sphere whose radius is about 0.4 of its atom's shortest bond.", "A label such as V1 counts that element's sites, in the structure's order.", "The values with spin–orbit coupling rest on a further run, with no atom moved and the spins started along c. All the others leave it out.", "r²SCAN puts the magnetic metals Cr, Fe and Co too low in energy beside many of their compounds, so one that has been made can seem unstable, most of all where that element is among its competing phases.", "Plain r²SCAN's moments in the antiferromagnetic metals that we tested were about right where the measured ones are large, but 1 to 2 μB too high where those are about 2 μB or less. Plain r²SCAN also gives moments, small or large, to many metals that have no magnetic order."], "caution": "Some of these results are doubtful; see the notes after them.", "structure": {"cell": {"a": 7.256, "b": 4.176, "c": 13.913, "beta": 99.91}, "sites": [["V", "1a", 0, 0, 0], ["V", "1a", 0.2454, 0, 0.7504], ["V", "1a", 0.493, 0, 0.5016], ["V", "1a", 0.746, 0, 0.2438], ["V", "1b", 0.001, 0.5, 0.5016], ["V", "1b", 0.2445, 0.5, 0.2443], ["V", "1b", 0.4981, 0.5, 0.002], ["V", "1b", 0.7521, 0.5, 0.7524], ["Fe", "1a", 0.1847, 0, 0.5634], ["Fe", "1a", 0.6846, 0, 0.0629], ["Fe", "1a", 0.9375, 0, 0.8134], ["Fe", "1b", 0.1855, 0.5, 0.0612], ["Ru", "1a", 0.4313, 0, 0.3089], ["Ru", "1b", 0.4347, 0.5, 0.8128], ["Ru", "1b", 0.6845, 0.5, 0.5643], ["Ru", "1b", 0.9348, 0.5, 0.3087], ["Sb", "1a", 0.1233, 0, 0.3799], ["Sb", "1a", 0.3705, 0, 0.1191], ["Sb", "1a", 0.6329, 0, 0.8785], ["Sb", "1a", 0.8825, 0, 0.6292], ["Sb", "1b", 0.1164, 0.5, 0.8764], ["Sb", "1b", 0.363, 0.5, 0.623], ["Sb", "1b", 0.6225, 0.5, 0.375], ["Sb", "1b", 0.8714, 0.5, 0.1188]], "relaxed_in": "r²SCAN", "starting_structure": "a calculated one from the Open Quantum Materials Database"}, "values": {"magnetic_order": "antiferromagnetic", "kind_of_order_is_decided_in_this_method": true, "net_moment_μB_per_formula_unit": 0.0, "site_moments_μB": {"V1": [1.43, -1.43], "V2": [0.83, -0.83], "V3": [0.43, -0.43], "V4": [0.59, -0.59], "V5": [0.9, -0.9], "V6": [0.48, -0.48], "V7": [1.21, -1.21], "V8": [0.88, -0.88], "Fe1": [1.5, -1.5], "Fe2": [1.64, -1.64], "Fe3": [1.66, -1.66], "Fe4": [1.66, -1.66], "Ru1": [0.08, -0.08], "Ru2": [0.26, -0.26], "Ru3": [0.19, -0.19], "Ru4": [0.06, -0.06]}, "with_spin_orbit": {"sizes_of_spin_moments_μB": {"V": {"from": 0.43, "to": 1.43}, "Fe": {"from": 1.51, "to": 1.67}, "Ru": {"from": 0.06, "to": 0.26}}}, "without_it_on_the_same_k_points": {"sizes_of_spin_moments_μB": {"V": {"from": 0.43, "to": 1.43}, "Fe": {"from": 1.51, "to": 1.68}, "Ru": {"from": 0.06, "to": 0.26}}}, "list_of_orders": [{"order": "the ground state's order (spins opposed in all of the Fe2–V4 pairs at 2.48 Å, all of the Fe3–V2 pairs at 2.54 Å, all of the Fe4–V7 pairs at 2.54 Å, all of the Fe3–V1 pairs at 2.56 Å and all of the V4–V5 pairs at 4.29 Å)", "energy_meV_per_magnetic_atom": -1.2}, {"order": "spins opposed in all of the Fe2–V4 pairs at 2.48 Å, all of the Fe3–V2 pairs at 2.54 Å, all of the Fe4–V7 pairs at 2.54 Å, all of the Fe3–V1 pairs at 2.56 Å and none of the V4–V5 pairs at 4.29 Å", "energy_meV_per_magnetic_atom": 0}, {"order": "spins opposed in all of the Fe2–V4 pairs at 2.48 Å, all of the Fe4–V7 pairs at 2.54 Å, all of the Fe3–V1 pairs at 2.56 Å and all of the V4–V5 pairs at 4.29 Å (0.5 to 1.4 μB on only 6/7 of the V)", "energy_meV_per_magnetic_atom": 1.8}]}, "ground_state": {"method": "r²SCAN", "program": "dft", "energy_above_hull_meV_per_atom": 57}, "notes_on_the_results": {"notes": ["By their coarse meshes of k-points, the list's energies can be several meV off.", "Spins are opposed in all of the Fe2–V4 pairs at 2.48 Å and in all of the Fe3–V2 pairs at 2.54 Å.", "This is the lowest state found from 55 collinear starts. The list's distances and energies, per magnetic atom, are from rougher runs with fewer k-points, on the structure relaxed from parallel spins. With the full k-points, and relaxed only where that promised a gain, this state lies 1.2 meV per magnetic atom below the state that parallel spins led to. Relaxing this order promised next to no gain, so its structure is the one to which the parallel start relaxed. Some spins of a parallel start turned over by themselves, so there is no relaxed parallel state to compare with. The list leaves out further states, from +3.2 up. The atoms that count as magnetic here are 3/4 of the V and all of the Fe.", "The ground state's bands, in r²SCAN, touch or overlap only slightly, and that functional can close a real gap."]}}